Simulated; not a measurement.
{"defect": "a dangling bond on Si, backed by one Ge, one O and one Si", "passivant": "H", "place": "0.6 Å into the Si₀.₇₅Ge₀.₂₅ from interface 1, the upper (001) face of Si₀.₇₅Ge₀.₂₅ under SiO₂", "stack": "HfO₂/SiO₂ on Si₀.₇₅Ge₀.₂₅(001)", "series": ["one dangling bond's passivants (at H102, a dangling bond on Si, backed by one Ge, one O and one Si) in a stack of HfO₂/SiO₂ on Si₀.₇₅Ge₀.₂₅(001), by the passivant", "H on the dangling bonds in a stack of HfO₂/SiO₂ on Si₀.₇₅Ge₀.₂₅(001)", "H, at the dangling bond that H102 leaves in a stack of HfO₂/SiO₂ on Si(001), and in stacks of the same bonding, by the channel's share of Ge"], "model": "The clean cell has 289 atoms and is 10.9 × 10.9 Å in the plane. It repeats 16 Å of Si₀.₇₅Ge₀.₂₅, 6 Å of amorphous SiO₂, 10 Å of amorphous HfO₂ and 6 Å of amorphous SiO₂, with no vacuum. The cell is a periodic stack of 16 Å of Si₀.₇₅Ge₀.₂₅(001), at Si's r²SCAN lattice in the plane, and 10 Å of amorphous HfO₂, of about 9.5 g/cm³, with 6 Å of amorphous SiO₂ between them on each side. The alloy is ordered, and its outermost plane on each face is all Si. The channel's two faces have 24 Si–O and 4 Si–H bonds, and 2 Si–Si between their own atoms. The film has just enough oxygen to close every shell. The learned potentials NEP89 and PET-MAD melted the film and cooled it over about 160 ps, with restraints that kept the faces' chosen bonds, the layers and a small dipole, and kept it from crystallising. It was chosen from several such quenches for a clean gap and a weak field in the channel, in r²SCAN, as HfO₂/SiO₂ on Si(001), whose elements were then changed. r²SCAN made and undid 12 defects in it, to let it settle, and relaxed its atoms and its period. A real interface has many local structures, and this is only one model.", "method": "Plane-wave PAW DFT in our DFT code, with waves that fade out about a cutoff of 510 eV and end at 561, the one k-point (¼, ¼, ¼) and 0.01 eV of Gaussian smearing. The meta-GGA r²SCAN and the screened hybrid HSE06 each relaxed all the atoms, at a fixed lattice. The learned potential PET-MAD, which knows no charge, relaxed 12 starts of the bare defect and 13 with the passivant, and proposed their forms. Rough neutral single points, and then the relaxed states' orbitals, suggested which charges could be stable with the Fermi level between about -1.6 and 2.5 eV on HSE06's scale below. No charge past ±4 was tried, nor past ±2 in a cell that differs from the clean one only by an O atom or an added H. r²SCAN relaxed the likeliest forms, and any that were built by rule, with the charge +1, 0 or −1 when bare and 0 with the passivant. In each charge that the passivated one held, it also relaxed any new form among the lowest two that another learned potential found from those forms and 32 or more distortions. HSE06 relaxed the lowest of them, and further starts. Each charge's lowest state was then solved again with a free spin and a search for lower electronic states. A charge counts only if it stays at the defect, and its periodic images are removed by this study's own solution of Komsa and Pasquarello's model for layered dielectrics. The single points are only of the charges that HSE06 holds. So small a cell can't show a shallow level. A layer's band edges are calculated apart, in the same functional on a k-mesh, and lined up by the potential at its inner atoms. They are the bulk material's, and lack a thin layer's confinement, though a monolayer's are those of the lone sheet. A crystal's have r²SCAN's shift from spin–orbit coupling, which nothing else has, and a glass's lie in the tails of its bands. No energy has vibrations or temperature.", "known_errors": "Against 10 measured activation energies of H₂'s reaction with dangling bonds and of the H's loss, with zero-point terms, HSE06 was 0.35 eV off on average (16% of their size). That missed our marks, but beat predicting no change between like cases. The others' mean misses were: HISS 0.36 eV (17%), r²SCAN 0.39 eV (18%). At the Si and Ge of a channel, its barriers counted from H₂ in the gas were on average 0.33 eV too low (21%), and its energies to free an H atom 0.48 eV too high (18%). Some of the measured barriers count from H₂ dissolved in the oxide, which could move that first error by 0.1 eV (6%) either way. Those are all in Si, SiGe, SiC or SiO₂, and no other material's, passivant's or step's energy was checked. r²SCAN's anharmonic X–H stretches were on average 2.6% from 12 measured ones, some of them on free surfaces. That failed our check, as it did no better between like cases than predicting no change. Against 10 measured levels of dangling bonds at Si and SiC under SiO₂, HSE06 was 0.58 eV off on average (28% of the gap). That failed our check, as it did no better between like cases than predicting no change. On Si its +1/0 levels were on average 0.31 eV too low (28%), and its 0/−1 levels 0.13 eV too high (12%). On SiC those of a C adatom over a second-layer C, which may not be the measured centre, were 2.01 eV too high (62%). Against 46 measured levels of main-group defects in bulk crystals, placed in the middle of such stacks' channels, HSE06 gave a value for 43, and was 0.13 eV off on average (7% of the gap). That missed our marks, but beat predicting no change between like cases. Against 24 measured levels of transition metals placed likewise, HSE06 was 0.18 eV off on average (13% of the gap). That passed our check. Against 9 measured levels in insulators, which are less surely assigned, HSE06 gave a value for 7, and was 0.54 eV off on average (8% of the insulator's calculated gap), mostly too low. That missed our marks, but beat predicting no change between like cases. Against 36 measured valence offsets at insulators, HSE06 was 0.73 eV off on average (36% of their size), mostly too low. That missed our marks, but beat predicting no change between like cases. HSE06's isotropic hyperfine couplings were a median of 22% from 9 measured ones. That missed our marks, but beat predicting no change between like cases. This stack's HSE06 barrier for holes from amorphous HfO₂ into amorphous SiO₂, as a mean over its interfaces, is 0.54 eV (53%) under the median of 2 laboratories' measurements. A 4×4 k-mesh moved r²SCAN's formation energies of seven defects by up to 0.03 eV (about 1%) in a stack on Si that is 12 Å wide, and a Si vacancy's by 0.18 eV (about 5%) in one of 11 Å. The search for forms had one round unless the method says two, and it can miss a lower one, above all in a glass. After one round, a harder search put some charge over 0.1 eV lower in r²SCAN in 18 of 70 random defects, by 0.55 eV on average (19% of those formation energies) and up to 1.3. After two, a third round did so in 8 of 50 others, by 0.47 eV on average (23% of those formation energies) and up to 1.0. A state with fewer than two unpaired electrons had our DFT code's light search for lower electronic states, and its standard one lowered none of 180 such states. In 139 defects, VASP's r²SCAN levels on the same structures differed by 0.02 eV on average (0.8% of the first layer's HSE06 gap). In 73 cases drawn at random, a wider search from another seed found a passivated form over 0.1 eV lower in r²SCAN for 21, by up to 3.44 eV (74% of its binding energy). In 69 cases, VASP's r²SCAN binding energy on the same structures differed by 0.03 eV on average (0.5%).", "notes": ["The passivated site is the clean stack's own, which was built round this H.", "In each charge the search preferred forms in which the passivant stays as a cap on that atom. One with other bonds can be lower.", "The lone interstitial: In HSE06's charge +1 it brings the new bonds Si39–H290 and Si47–H290. In HSE06's charge −1 it brings the new bond Si52–H290.", "Bare: At a level outside the gap of Si₀.₇₅Ge₀.₂₅, one of the two charges would in time give its carrier to those bands. It stays at the defect here, since this thin cell's gap is wider or its own atoms hold it.", "With the passivant: No other charge was run, as no form had an orbital at the defect that could take one in that range. This cell can't show a shallow level."], "conventions": "Edges, levels and orbitals count from each functional's own valence edge of Si₀.₇₅Ge₀.₂₅, where that layer comes nearest to the bare defect, though a lone interstitial inside that layer counts from the edge at its own place. A built-in field makes that edge vary with depth, which moves any energy that changes the charge. A binding energy is what it takes to remove the passivant, and a reaction energy is negative where passivation gives energy off. An energy at an edge or at mid-gap has the Fermi level there in Si₀.₇₅Ge₀.₂₅, and each defect in its lowest held charge. Atoms keep their numbers in the clean stack, added ones follow those, and z runs across the layers. Each near atom is at its periodic image nearest the defect, so a bond may cross the cell's edge. An IAO charge is an atom's charge in our DFT code's intrinsic atomic orbitals.", "band_edges_eV": {"HSE06": {"Si₀.₇₅Ge₀.₂₅": {"valence": 0.0, "conduction": 0.91}, "amorphous SiO₂": {"valence": -4.22, "conduction": 3.25}, "amorphous HfO₂": {"valence": -3.46, "conduction": 2.1}}, "HISS": {"Si₀.₇₅Ge₀.₂₅": {"valence": 0.0, "conduction": 1.17}, "amorphous SiO₂": {"valence": -4.73, "conduction": 3.81}, "amorphous HfO₂": {"valence": -3.91, "conduction": 2.45}}, "TASK": {"Si₀.₇₅Ge₀.₂₅": {"valence": 0.0, "conduction": 0.84}, "amorphous SiO₂": {"valence": -3.99, "conduction": 4.51}, "amorphous HfO₂": {"valence": -3.19, "conduction": 2.13}}, "r²SCAN": {"Si₀.₇₅Ge₀.₂₅": {"valence": 0.0, "conduction": 0.57}, "amorphous SiO₂": {"valence": -3.6, "conduction": 2.76}, "amorphous HfO₂": {"valence": -2.92, "conduction": 1.52}}, "G₀W₀ from HSE06, in the bulk crystal, on HSE06's scale, with no like correction to the defect's levels": {"known_error": "G₀W₀'s edges aren't shown to be better than the hybrids'. It has no vertex terms or vibrations, its gap of Si is 1.41 eV, or 26% over the 1.12 measured at room temperature, and a start from r²SCAN made seven crystals' gaps 6 to 15% narrower.", "Si₀.₇₅Ge₀.₂₅": {"valence": -0.55, "conduction": 0.63}}}, "binding_energy_eV": {"against a free H atom": {"with both in charge 0": {"HSE06": 3.51, "HISS": 3.59, "r²SCAN": 3.54}, "at the valence edge": {"HSE06": 3.24, "HISS": 3.25, "r²SCAN": 3.54}, "at mid-gap": {"HSE06": 3.51, "HISS": 3.59, "r²SCAN": 3.54}, "at the conduction edge": {"HSE06": 3.51, "HISS": 3.59, "r²SCAN": 3.54}}, "against interstitial H, as found at one place 6.6 Å into the Si₀.₇₅Ge₀.₂₅": {"at the valence edge, where HSE06 gives that the charge +1": {"HSE06": 2.05, "r²SCAN": 2.45}, "at mid-gap, where HSE06 gives that the charge +1": {"HSE06": 2.77, "r²SCAN": 2.73}, "at the conduction edge, where HSE06 gives that the charge −1": {"HSE06": 2.4, "r²SCAN": 2.47}}}, "reaction_energy_at_mid-gap_eV": {"exchanging atoms with H₂ molecules": {"HSE06": -1.24, "HISS": -1.33, "r²SCAN": -1.21}}, "effect on the gap of Si₀.₇₅Ge₀.₂₅": {"bare, it has a deep level in the gap; with the passivant, it is neutral across the gap": ["HSE06", "HISS"], "bare, it is neutral across the gap; with the passivant, it is neutral across the gap": ["r²SCAN"]}, "lowest_held_charges_as_the_Fermi_level_rises_through_that_gap": {"bare": {"HSE06": ["+1", "0"], "HISS": ["+1", "0"], "TASK": ["+1", "0"], "r²SCAN": ["0"]}, "passivated": {"HSE06": ["0"], "HISS": ["0"], "r²SCAN": ["0"]}}, "charge_transition_levels_eV": {"bare": {"+1/0": {"HSE06": 0.27, "HISS": 0.34, "TASK": 0.04, "r²SCAN": 0.0}, "0/−1": {"HSE06": 1.13, "HISS": 1.44, "TASK": 1.08, "r²SCAN": 0.88}}, "passivated": "No deep level was found."}, "agreement_of_the_functionals": {"spread_of_the_binding_energy_at_mid-gap": "0.08 eV, or 2% of HSE06's binding energy", "all_give_the_reaction_with_the_elements_one_sign": true, "all_give_one_effect_on_the_gap": false}, "bare_at_mid-gap_in_HSE06": [{"charge": "0", "net_spin_moment_mu_B": 1, "atoms": [{"atom": "Si91", "bonds_angstrom": {"O97": 1.659, "Si88": 2.324, "Ge81": 2.35}, "bond_angles_degrees": [107.1, 107.1, 111.8], "iao_charge": 0.54, "iao_charge_in_the_clean_stack": 0.69}], "largest_move_of_a_host_atom_angstrom": {"within 5 Å": 0.07, "beyond": 0.04}, "hirshfeld_spins": {"Si91": 0.55}, "hyperfine_couplings_MHz": [{"atom": "Si91", "isotope": "Si-29", "isotropic": -497.6, "principal_values": [-629.7, -433.1, -430.0]}, {"atom": "Si88", "isotope": "Si-29", "isotropic": -38.7, "principal_values": [-53.3, -32.5, -30.4]}, {"atom": "O97", "isotope": "O-17", "isotropic": -26.3, "principal_values": [-39.0, -20.3, -19.7]}, {"atom": "Ge81", "isotope": "Ge-73", "isotropic": -16.2, "principal_values": [-21.7, -13.9, -13.0]}], "localised_orbitals": [{"eV": -0.12, "spin": "up", "filling": 1.0, "share_on_the_near_atoms": 0.64, "largest_shares": {"Si91": 0.31, "Si88": 0.07, "Ge81": 0.06}}], "included_correction_for_periodic_images_eV": 0.0}], "passivated_in_HSE06": [{"charge": "0", "net_spin_moment_mu_B": 0, "atoms": [{"atom": "Si91", "bonds_angstrom": {"H102": 1.477, "O97": 1.66, "Si88": 2.32, "Ge81": 2.339}, "bond_angles_degrees": [107.0, 107.6, 107.9, 110.0, 111.2, 113.1], "iao_charge": 0.69, "iao_charge_in_the_clean_stack": 0.69}, {"atom": "H102", "bonds_angstrom": {"Si91": 1.477}, "iao_charge": -0.1, "iao_charge_in_the_clean_stack": -0.1}], "distances_across_the_defect_angstrom": {"Si91–H102": 1.48}, "largest_move_of_a_host_atom_angstrom": {"within 5 Å": 0.0, "beyond": 0.0}, "included_correction_for_periodic_images_eV": 0.0, "near_atoms_angstrom": {"Si91": [-0.38, -0.3, -0.56], "H102": [0.38, 0.3, 0.56], "O97": [-1.48, -1.41, 0.0], "Ge81": [1.16, -1.44, -1.9], "Si88": [-1.55, 1.34, -1.7], "O129": [-1.24, 0.41, 2.39], "O272": [0.67, -1.53, 2.46], "Si217": [-0.79, -1.02, 3.03], "O101": [2.65, -2.21, 0.8], "Si175": [-1.49, 1.99, 2.58], "Si94": [-2.59, -2.54, -0.47], "O107": [-2.39, 2.56, 1.35], "O205": [-0.06, 2.75, 2.59], "Si90": [2.24, -3.01, -0.55], "Si96": [-3.04, 2.32, -0.15], "Si119": [2.19, -2.13, 2.34], "O103": [2.08, 3.15, 1.04], "Ge80": [-2.96, -0.03, -3.09], "Ge73": [-0.23, -2.85, -3.23]}}], "hydrogen's_vibrations_in_r²SCAN": {"charge": "0", "stretches_with_only_that_bond's_atoms_moving_per_cm": [{"bond": "Si91–H102", "length_angstrom": 1.478, "with_H": {"harmonic": 2231, "anharmonic_fundamental": 2161}, "with_D": {"harmonic": 1605, "anharmonic_fundamental": 1569}}], "harmonic_modes_of_its_H_with_all_other_atoms_held_per_cm": [682, 798, 2197], "their_zero_point_energy_eV": {"H": 0.228, "D": 0.161}}, "run_times": ["r²SCAN relaxation in our DFT code, 23 runs (288 to 290 atoms): 182 to 582 s each on 16 vCPUs (AMD EPYC, Intel Xeon).", "search of the defect's forms with the learned potential PET-MAD, 4 runs (288 to 290 atoms): 265 to 615 s each on 16 vCPUs (AMD EPYC).", "r²SCAN single point with a search for lower states in our DFT code, 8 runs (288 to 290 atoms): 191 to 485 s each on 32 vCPUs (AMD EPYC, Intel Xeon).", "r²SCAN rough single points on the proposed forms in our DFT code, 8 runs (288 to 290 atoms): 79 to 334 s each on 16 vCPUs (AMD EPYC).", "r²SCAN relaxation in our DFT code, 8 runs (288 to 290 atoms): 171 to 592 s each on 32 vCPUs (AMD EPYC).", "HSE06 relaxation in our DFT code (289 atoms): 642 s on 32 vCPUs (AMD EPYC).", "HSE06 single point with a search for lower states in our DFT code, 6 runs (288 to 290 atoms): 72 to 87 s each on one H200.", "HSE06 relaxation in our DFT code, 6 runs (288 to 290 atoms): 25 to 52 s each on one H200.", "HISS single point with a search for lower states in our DFT code, 3 runs (288 atoms): 103 to 119 s each on one H200.", "HISS single point with a search for lower states in our DFT code (289 atoms): 105 s on one H100.", "TASK single point with a search for lower states in our DFT code, 4 runs (288 to 289 atoms): 222 to 426 s each on 32 vCPUs (AMD EPYC).", "relaxations with a learned potential, and not DFT, 7 runs (289 to 290 atoms): 5 to 12 s each on one shared H100.", "HSE06 relaxation in our DFT code, 3 runs (289 to 290 atoms): 25 to 46 s each on one H100.", "HSE06 single point with a search for lower states in our DFT code (289 atoms): 2,961 s on 60 vCPUs (Intel Xeon).", "HISS single point with a search for lower states in our DFT code (289 atoms): 3,541 s on 60 vCPUs (AMD EPYC).", "r²SCAN displacements of hydrogen in our DFT code (289 atoms): 2,683 s on 16 vCPUs (Intel Xeon).", "HSE06 single point with a search for lower states in our DFT code (290 atoms): 86 s on one H100."]}